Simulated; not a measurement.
{"material": "amorphous SiO₂/largely crystalline HfO₂ with an oxide layer of 75% Lu and 25% Pm", "family": "dipole layers between amorphous silica and largely crystalline hafnia", "design": {"dopant": "Pm", "codopant": "Lu", "share": 75}, "added_cations_1e14_per_cm2": {"Lu": 5.44, "Pm": 1.81}, "method": "Learned potentials made this structure. NEP89 quenched the two films, and PET-MAD relaxed them, and then, with every mass set to 25 u, melted the middle of the stack at 5000 K, held it at 3200 K for 4.5 ps, cooled it to 1400 K in 9 ps and then to 100 K, and relaxed it. r²SCAN in our DFT code at 500 eV (PAW, Γ point, dipole correction) then relaxed it for up to 12 steps, towards 0.12 eV/Å. Atoms tagged 0 stayed where the potentials put them, and those tagged 2 moved as one body. The undoped stacks' and crystalline oxides' values were calculated beforehand in our DFT code, with the same PAW files. A threshold shift is the vacuum step of a blank, which is the same stack with a layer of HfO₂, less this stack's. The learned potential is poor for open 4f shells, so it melted La in place of Pm, and only the DFT relaxation tells the two apart. There Pm is trivalent, with its 4f electrons held in the core, so their levels are left out of the gap.", "check_against_measurements": "This method missed its check: for six elements, differences between mean shifts were 0.32 V off, where 0.25 was allowed and predicting no change gives 0.44. That supports a large change's direction, and not its size. The other quantities are unchecked. No measured shift was compared for Lu. No measured shift was compared for Pm.", "limits": "There is no silicon channel, gate metal or fixed charge, and the layer was put at the interface by hand. The potentials have no explicit long-range electrostatics. PET-MAD's energies favour large dipoles more than r²SCAN's do, so it probably exaggerates differences between layers. The slab's free faces can set its gap. The melt's height is fixed by an assumed volume for each oxide, which the added thickness mostly repeats.", "note": "This is one small glass. Its step scatters from glass to glass by 0.6 to 1.2 V, depending on the layer, so only the mean of many is a prediction. A state's shares are as our DFT code divides it among the atoms, and another division would give other shares.", "caution": "Some of these results are doubtful; see the notes after them.", "zero_of_the_shifts": "The blank only adds HfO₂ to HfO₂, which should shift nothing, yet its vacuum step lies 0.26 ± 0.05 V from that of the stack with no layer, for an unknown cause. So the zero of these shifts is unsure by about that much, and those from the blank were mostly more negative than the measured ones.", "threshold_shift_of_all_cells_V": {"mean": -0.288, "standard_error": 0.068, "cells": 128, "mean_from_the_stack_with_no_layer": -0.024}, "r2SCAN": {"vacuum_step_hafnia_less_silica_eV": -1.455, "slab_gap_eV": 4.213, "highest_filled_state_shares": {"O": 0.89, "Si": 0.02, "Hf": 0.0, "Lu": 0.08, "Pm": 0.0}, "lowest_empty_state_shares": {"O": 0.44, "Si": 0.0, "Hf": 0.54, "Lu": 0.01, "Pm": 0.0}, "threshold_shift_V": -0.24, "largest_force_left_eV_per_angstrom": 0.066, "dopants": {"Lu": {"effective_coordination_number": 5.37, "oxygen_bond_angstrom": 2.228, "share_of_its_oxygens_on_Si": 0.62, "share_of_its_oxygens_on_Hf": 0.42}, "Pm": {"effective_coordination_number": 5.56, "oxygen_bond_angstrom": 2.442, "share_of_its_oxygens_on_Si": 0.85, "share_of_its_oxygens_on_Hf": 0.31}}, "Si_O_Si_bridges": 36, "oxygens_on_one_Si": 23, "O_O_bonds": 0}, "structure_from_the_learned_potentials": {"cell_angstrom": [10.5, 10.5, 29.0], "elements": "O O O O O Si Si O O O O O O O Si O O Si O O O Si Si Si Si O O Si O O O Si O Si O O O O O O O Si O O O Si O Si O O Si Si O O Si O Si O O Si Si O O O Si O Si O O Si O Si O O O O Hf Hf O Hf Hf O O O O O O O O Hf O O Hf Hf O Hf O Hf Hf O O O Hf O Hf Hf O Hf O Hf O O O O Hf O Hf Hf O Hf O Hf O Hf O O O O O O O O O O O O O O O Hf Hf Hf O O O O Lu O Pm O Lu O O Lu O Lu O Pm Lu O O O O Lu", "tags": "00010000110000011110000101110100111110010010011010111110110100111001111021121221221111122221212221111121122211212212122211121112221211222121211211111111111111111111", "positions_angstrom": [[8.595, 2.858, 5.118], [7.49, 2.323, 7.429], [4.572, 2.184, 7.713], [7.086, 4.977, 10.841], [8.938, 7.068, 8.37], [7.246, 3.088, 6.02], [4.482, 1.883, 6.124], [7.182, 4.684, 6.302], [2.688, 6.423, 19.683], [9.213, 0.642, 16.278], [0.291, 10.341, 7.783], [3.583, 8.041, 5.666], [9.866, 8.601, 6.077], [5.073, 6.066, 6.231], [10.054, 2.414, 5.721], [8.023, 2.799, 11.862], [10.204, 10.138, 14.004], [3.739, 0.716, 8.534], [2.403, 1.329, 9.216], [5.875, 2.416, 5.44], [7.478, 7.368, 6.268], [3.532, 6.531, 6.27], [8.811, 2.454, 8.351], [6.484, 6.399, 10.079], [6.568, 6.095, 6.805], [8.722, 3.708, 9.329], [1.804, 5.532, 11.866], [1.943, 1.482, 10.817], [2.935, 6.519, 7.791], [3.382, 4.858, 9.852], [10.207, 0.818, 5.383], [3.209, 9.513, 6.254], [2.352, 2.979, 11.332], [0.435, 5.657, 10.986], [9.842, 4.56, 11.473], [0.43, 1.195, 11.174], [8.962, 1.132, 9.281], [2.65, 5.409, 5.457], [6.499, 6.269, 8.426], [4.796, 0.266, 9.662], [4.184, 0.282, 5.879], [2.167, 3.931, 5.998], [0.913, 5.52, 9.435], [8.343, 9.506, 7.895], [10.048, 2.59, 7.331], [9.099, 7.687, 9.912], [10.206, 7.689, 15.704], [9.527, 10.202, 8.793], [7.27, 4.802, 14.057], [0.786, 3.398, 5.294], [10.411, 0.749, 15.176], [0.746, 6.906, 14.7], [9.662, 9.219, 10.046], [5.171, 6.797, 10.865], [8.436, 4.01, 10.876], [2.064, 4.099, 7.632], [2.995, 4.458, 11.387], [7.765, 10.243, 13.192], [1.741, 9.798, 5.659], [6.514, 6.014, 14.865], [8.673, 8.107, 7.101], [3.147, 9.31, 7.856], [7.386, 6.009, 16.309], [7.97, 8.756, 16.187], [5.562, 2.254, 15.955], [3.262, 2.797, 5.593], [2.335, 5.307, 8.703], [7.617, 7.515, 10.5], [5.315, 1.525, 12.007], [4.544, 0.293, 11.278], [10.148, 7.045, 10.95], [0.245, 10.005, 6.193], [3.97, 2.758, 23.815], [0.538, 1.417, 18.026], [10.08, 2.201, 14.4], [1.528, 2.757, 23.876], [10.067, 1.066, 19.6], [2.678, 4.506, 23.45], [9.178, 8.006, 21.861], [6.54, 5.652, 18.156], [0.089, 6.256, 22.351], [9.219, 9.761, 23.811], [10.066, 6.519, 13.64], [2.259, 3.998, 17.664], [9.691, 5.289, 17.528], [7.58, 4.216, 19.238], [10.372, 2.991, 20.158], [9.218, 2.76, 23.814], [6.777, 2.758, 23.868], [2.677, 1.006, 23.449], [6.458, 1.009, 22.05], [5.683, 6.473, 20.22], [7.924, 4.508, 23.442], [2.302, 1.976, 17.302], [1.528, 9.754, 23.874], [0.091, 2.758, 22.345], [9.18, 1.014, 21.858], [7.641, 10.431, 17.218], [4.034, 0.371, 19.409], [3.336, 7.671, 17.154], [2.931, 2.028, 19.252], [8.281, 1.345, 18.796], [2.677, 8.005, 23.451], [4.287, 9.469, 14.748], [2.837, 9.285, 15.951], [5.339, 6.258, 22.341], [6.454, 4.509, 22.051], [7.924, 8.007, 23.443], [2.076, 7.837, 14.529], [4.202, 7.576, 19.108], [3.93, 1.009, 21.864], [5.182, 2.864, 20.193], [6.778, 6.259, 23.867], [3.971, 9.761, 23.821], [7.11, 8.119, 19.974], [3.929, 8.012, 21.864], [1.24, 7.976, 19.809], [7.927, 1.009, 23.441], [1.206, 1.007, 22.06], [0.093, 9.756, 22.344], [0.117, 6.265, 20.266], [9.153, 7.522, 17.431], [8.324, 9.162, 18.734], [5.34, 2.758, 22.342], [2.938, 9.124, 19.592], [3.997, 2.463, 16.2], [8.214, 6.592, 19.153], [1.204, 4.509, 22.064], [1.53, 6.256, 23.882], [3.973, 6.258, 23.818], [0.244, 9.766, 20.274], [6.778, 9.759, 23.869], [5.881, 2.461, 14.388], [5.451, 9.37, 20.197], [9.175, 4.514, 21.859], [3.926, 4.512, 21.861], [9.219, 6.257, 23.822], [5.798, 0.693, 18.471], [1.206, 8.002, 22.062], [6.616, 2.456, 18.938], [5.339, 9.759, 22.345], [9.531, 4.791, 19.476], [6.382, 3.197, 17.057], [6.455, 8.009, 22.052], [1.468, 0.578, 15.706], [2.939, 0.417, 11.548], [8.673, 8.503, 14.145], [1.246, 5.476, 15.327], [9.49, 4.497, 15.148], [6.093, 7.698, 18.175], [3.322, 4.218, 19.622], [4.912, 5.808, 15.1], [6.693, 7.383, 13.989], [9.346, 1.106, 12.534], [0.377, 8.088, 18.107], [6.021, 3.542, 12.625], [5.04, 9.498, 12.09], [4.412, 7.438, 12.92], [3.166, 5.553, 16.435], [4.209, 4.636, 12.403], [3.313, 0.096, 17.508], [4.59, 5.306, 18.157], [6.208, 0.719, 15.996], [5.84, 0.236, 13.8]]}, "structure_after_r2SCAN": {"cell_angstrom": [10.5, 10.5, 29.0], "elements": "O O O O O Si Si O O O O O O O Si O O Si O O O Si Si Si Si O O Si O O O Si O Si O O O O O O O Si O O O Si O Si O O Si Si O O Si O Si O O Si Si O O O Si O Si O O Si O Si O O O O Hf Hf O Hf Hf O O O O O O O O Hf O O Hf Hf O Hf O Hf Hf O O O Hf O Hf Hf O Hf O Hf O O O O Hf O Hf Hf O Hf O Hf O Hf O O O O O O O O O O O O O O O Hf Hf Hf O O O O Lu O Pm O Lu O O Lu O Lu O Pm Lu O O O O Lu", "tags": "00010000110000011110000101110100111110010010011010111110110100111001111021121221221111122221212221111121122211212212122211121112221211222121211211111111111111111111", "positions_angstrom": [[8.595, 2.858, 5.118], [7.49, 2.323, 7.429], [4.572, 2.184, 7.713], [7.154, 4.931, 10.816], [8.938, 7.068, 8.37], [7.246, 3.088, 6.02], [4.482, 1.883, 6.124], [7.182, 4.684, 6.302], [3.029, 6.132, 19.455], [9.534, 0.382, 16.049], [0.291, 10.341, 7.783], [3.583, 8.041, 5.666], [9.866, 8.601, 6.077], [5.073, 6.066, 6.231], [10.054, 2.414, 5.721], [8.122, 2.697, 11.712], [10.449, 9.996, 13.715], [3.785, 0.67, 8.483], [2.474, 1.321, 9.155], [5.875, 2.416, 5.44], [7.478, 7.368, 6.268], [3.532, 6.531, 6.27], [8.811, 2.454, 8.351], [6.525, 6.352, 10.07], [6.568, 6.095, 6.805], [8.784, 3.747, 9.271], [1.89, 5.483, 11.853], [2.048, 1.45, 10.748], [2.935, 6.519, 7.791], [3.407, 4.814, 9.808], [10.207, 0.818, 5.383], [3.209, 9.513, 6.254], [2.422, 2.932, 11.316], [0.49, 5.666, 11.035], [9.914, 4.52, 11.445], [0.528, 1.132, 11.022], [8.95, 1.13, 9.28], [2.65, 5.409, 5.457], [6.499, 6.269, 8.426], [4.866, 0.172, 9.566], [4.184, 0.282, 5.879], [2.167, 3.931, 5.998], [0.941, 5.562, 9.465], [8.343, 9.506, 7.895], [10.048, 2.59, 7.331], [9.119, 7.672, 9.911], [10.619, 7.558, 15.443], [9.527, 10.202, 8.793], [7.619, 4.585, 13.838], [0.786, 3.398, 5.294], [10.702, 0.554, 14.925], [1.081, 6.668, 14.455], [9.652, 9.217, 10.048], [5.199, 6.708, 10.83], [8.518, 3.985, 10.829], [2.064, 4.099, 7.632], [3.067, 4.412, 11.349], [7.963, 10.021, 12.984], [1.741, 9.798, 5.659], [6.877, 5.799, 14.632], [8.673, 8.107, 7.101], [3.147, 9.31, 7.856], [7.763, 5.786, 16.063], [8.302, 8.507, 15.899], [5.88, 2.048, 15.768], [3.262, 2.797, 5.593], [2.335, 5.307, 8.703], [7.648, 7.471, 10.51], [5.462, 1.385, 11.884], [4.626, 0.176, 11.183], [10.17, 7.051, 10.969], [0.245, 10.005, 6.193], [4.305, 2.486, 23.55], [0.866, 1.14, 17.781], [10.333, 2.043, 14.231], [1.863, 2.485, 23.61], [10.402, 0.795, 19.354], [3.012, 4.235, 23.185], [9.513, 7.734, 21.596], [6.878, 5.341, 17.885], [0.424, 5.984, 22.086], [9.553, 9.49, 23.546], [10.344, 6.27, 13.454], [2.552, 3.727, 17.447], [10.027, 4.983, 17.209], [7.946, 3.929, 18.977], [10.704, 2.722, 19.899], [9.553, 2.489, 23.549], [7.111, 2.487, 23.603], [3.012, 0.734, 23.184], [6.792, 0.737, 21.785], [6.027, 6.182, 19.956], [8.258, 4.236, 23.177], [2.618, 1.713, 17.065], [1.863, 9.483, 23.609], [0.426, 2.486, 22.08], [9.515, 0.743, 21.592], [7.955, 10.161, 16.954], [4.368, 0.068, 19.121], [3.61, 7.363, 16.875], [3.285, 1.742, 18.993], [8.616, 1.033, 18.556], [3.012, 7.733, 23.186], [4.602, 9.176, 14.613], [3.098, 9.006, 15.73], [5.674, 5.987, 22.076], [6.788, 4.237, 21.786], [8.259, 7.736, 23.178], [2.43, 7.563, 14.199], [4.524, 7.262, 18.814], [4.265, 0.737, 21.598], [5.527, 2.618, 19.948], [7.112, 5.987, 23.602], [4.305, 9.489, 23.556], [7.435, 7.82, 19.698], [4.264, 7.741, 21.599], [1.568, 7.693, 19.553], [8.262, 0.737, 23.176], [1.54, 0.736, 21.794], [0.428, 9.484, 22.079], [0.448, 5.984, 19.999], [9.476, 7.276, 17.137], [8.631, 8.862, 18.443], [5.674, 2.486, 22.077], [3.277, 8.82, 19.291], [4.311, 2.271, 15.984], [8.554, 6.304, 18.851], [1.538, 4.237, 21.799], [1.865, 5.984, 23.617], [4.308, 5.987, 23.553], [0.592, 9.489, 20.014], [7.113, 9.487, 23.604], [6.21, 2.284, 14.216], [5.792, 9.093, 19.926], [9.51, 4.242, 21.594], [4.261, 4.241, 21.596], [9.553, 5.986, 23.558], [6.12, 0.442, 18.223], [1.54, 7.731, 21.797], [6.975, 2.172, 18.733], [5.674, 9.488, 22.08], [9.888, 4.522, 19.159], [6.688, 2.978, 16.882], [6.79, 7.738, 21.787], [1.762, 0.349, 15.438], [3.039, 0.383, 11.478], [8.984, 8.299, 13.85], [1.555, 5.241, 15.089], [9.802, 4.29, 14.875], [6.415, 7.392, 17.902], [3.671, 3.937, 19.374], [5.28, 5.574, 14.889], [6.991, 7.17, 13.76], [9.448, 0.98, 12.342], [0.694, 7.796, 17.866], [6.126, 3.402, 12.482], [5.1, 9.365, 11.98], [4.684, 7.29, 12.912], [3.494, 5.228, 16.172], [4.308, 4.547, 12.346], [3.626, -0.176, 17.231], [4.909, 5.051, 17.899], [6.51, 0.508, 15.781], [6.072, 0.049, 13.609]]}, "notes_on_the_results": {"known_limit": "Where our DFT code holds a lanthanide's 4f shell in the core, it uses pslibrary's PAW files with an added f projector. That projector was set by agreement with VASP, so a repeat in VASP isn't wholly independent. "}, "run_times": ["melt and quench of 2 cells with the learned potential PET-MAD, 64 runs (164 atoms): 2,552 to 5,030 s each on 4 vCPUs (AMD EPYC, Intel Xeon).", "r²SCAN relaxation in our DFT code, 128 runs (164 atoms): 147 to 1,136 s each on 16 vCPUs (AMD EPYC, Intel Xeon).", "HSE06 single point in our DFT code, 4 runs (164 atoms): 464 to 1,301 s each on 16 vCPUs (AMD EPYC, Intel Xeon)."]}